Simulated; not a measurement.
{"material": "amorphous Si₅₂Na₂₀P₁₆B₁₂ oxide", "nominal_atomic_percent": {"B": 4.41, "Na": 7.35, "O": 63.24, "P": 5.88, "Si": 19.12}, "how_its_cells_were_made": "The learned potential PET-MAD-S 1.6 cooled 6 melts of about 102 atoms (starting temperature 3800 to 4500 K) at 100 to 120 K/ps, with its pressure corrected to DFT's, to 45% of their starting temperature, and then to 300 K in a few ps. VASP, in r²SCAN+rVV10 without spin, then relaxed each glass's atoms and volume at 0 K. Springs kept the hot anions from pairing. So fast a quench leaves more disorder than a real glass has, and the composition may really crystallise or unmix.", "cell": "Number 1 of 6. One cell's values scatter about the glass's.", "atoms_in_the_cell": {"B": 5, "Na": 7, "O": 64, "P": 6, "Si": 19}, "structure": {"method": "A learned potential's quench, last relaxed in r²SCAN+rVV10 by our DFT code.", "cubic_cell_side_angstrom": 11.199, "positions_angstrom": {"B": [[9.32, 7.74, 4.39], [2.92, 5.69, 8.06], [1.34, 6.86, 2.1], [10.48, 10.07, 8.66], [4.76, 2.13, 10.35]], "Na": [[0.13, 10.46, 6.06], [4.72, 10.03, 11.05], [8.93, 1.36, 3.33], [1.22, 1.39, 3.3], [9.64, 7.4, 7.57], [6.97, 0.22, 5.68], [1.6, 9.16, 9.73]], "O": [[10.77, 1.22, 4.95], [2.5, 6.84, 7.45], [5.68, 0.92, 10.43], [5.07, 10.86, 2.29], [2.08, 3.9, 5.1], [5.54, 8.89, 3.69], [1.28, 1.52, 10.01], [5.03, 0.3, 7.56], [0.87, 2.5, 6.92], [2.75, 10.93, 3.44], [0.7, 6.11, 4.66], [5.64, 9.26, 8.8], [5.84, 9.41, 6.2], [4.91, 0.32, 4.73], [3.66, 5.71, 9.24], [7.68, 7.75, 8.55], [11.01, 3.43, 0.44], [5.36, 7.12, 7.53], [7.29, 4.79, 0.81], [7.4, 4.62, 5.73], [2.61, 10.77, 10.94], [3.97, 7.66, 5.32], [10.11, 2.04, 9.74], [10.25, 0.72, 0.69], [5.41, 3.32, 10.91], [3.58, 1.87, 0.01], [9.93, 11.18, 8.01], [8.55, 8.24, 3.4], [8.99, 6.59, 5.05], [6.8, 9.15, 1.64], [7.37, 10.72, 3.49], [3.39, 9.36, 7.29], [2.65, 6.51, 2.2], [3.46, 2.21, 6.59], [4.22, 4.43, 2.5], [7.29, 5.62, 3.16], [7.8, 1.33, 8.81], [6.28, 2.81, 2.21], [4.35, 2.37, 9.01], [3.94, 1.86, 2.98], [8.26, 6.94, 1.22], [10.44, 10.03, 10.07], [9.42, 9.39, 1.17], [7.76, 2.25, 0.14], [10.45, 8.38, 4.8], [0.43, 6.11, 1.37], [6.04, 2.65, 6.94], [5.37, 3.49, 4.6], [1.37, 1.45, 1.08], [1.6, 8.47, 5.55], [10.63, 3.88, 5.23], [7.68, 2.12, 4.9], [6.51, 7.02, 5.14], [9.46, 4.87, 2.18], [11.1, 9.12, 7.99], [5.73, 7.06, 9.99], [0.75, 4.0, 2.91], [8.01, 10.89, 10.83], [9.52, 2.38, 7.13], [0.93, 7.93, 2.87], [2.19, 4.38, 0.75], [3.4, 7.96, 10.41], [2.53, 4.48, 7.63], [4.38, 5.91, 0.37]], "P": [[4.07, 0.37, 3.51], [6.2, 7.74, 8.59], [2.31, 1.03, 11.12], [6.25, 9.99, 2.87], [4.21, 6.73, 10.28], [8.17, 5.5, 1.86]], "Si": [[0.7, 4.5, 4.46], [9.54, 10.6, 0.08], [9.38, 1.47, 8.44], [0.7, 7.71, 4.45], [4.92, 9.92, 7.46], [5.47, 8.2, 5.18], [6.69, 3.14, 5.52], [10.69, 2.41, 5.99], [3.35, 5.24, 1.45], [2.89, 8.05, 6.45], [7.53, 5.87, 4.78], [11.16, 1.89, 11.04], [6.65, 3.27, 0.7], [8.31, 8.45, 1.83], [4.74, 1.91, 7.54], [7.28, 1.06, 10.33], [2.25, 3.26, 6.6], [4.97, 3.14, 3.1], [0.65, 4.46, 1.34]]}}, "density": {"method": "The volume that VASP's r²SCAN+rVV10 gave after the learned potential's quench.", "known_error": "It was 4% from the measured density (root mean square) in 45 oxide glasses and dense films.", "g_per_cm3": 2.32}, "thermal_conductivity": {"method": "Calculated by the harmonic theory of Allen and Feldman, in r²SCAN+rVV10 without spin, by our plane-wave PAW DFT code. That relaxed the cell's atoms again at its volume, to 0.003 eV/Å, and found its force constants by perturbation theory, at 500 eV and Γ. They were interpolated to 4×4×4 wavevectors, with the long-ranged forces of the Born charges. A mode's diffusivity sums its couplings to the others by the heat flux, and we gave that sum's delta function a Gaussian's standard deviation of 1.5 meV, which is four spacings of the lower half of the modes. The modes have Bose–Einstein statistics, and the structure is frozen at every temperature. Anharmonicity, the long free paths of sound waves, any electrons' heat and a film's interfaces are left out.", "known_error": "It usually reads low, and it failed its check on films. For about 55 bulk oxide glasses at room temperature, it gave a median 0.8 of the measured value, and 0.65 to 1.1 for eight in ten. About a quarter of those were measured as diffusivities, which we multiplied by our own heat capacities. For 19 oxide and nitride films the median was 0.8 too, but that range was 0.5 to 1.6, and it predicted the changes between one laboratory's films no better than assuming none. In–Zn and In–Ga–Zn oxides read 0.45 to 0.75, and no oxide of Hf or Zr could be checked. Other temperatures are nearly unchecked, and the cold values can be much lower still, as Si₃N₄'s was at 100 K.", "at_300_k_w_per_m_k": 0.666, "along_x_y_and_z_at_300_k_w_per_m_k": [0.643, 0.719, 0.637], "by_temperature_w_per_m_k": {"100 K": 0.351, "150 K": 0.473, "200 K": 0.557, "250 K": 0.619, "300 K": 0.666, "400 K": 0.733, "500 K": 0.776, "600 K": 0.805}}, "dielectric_response": {"method": "Perturbation theory in r²SCAN+rVV10 by our DFT code, on a shifted 2×2×2 mesh, with the ions' part from the harmonic modes at Γ. One soft mode can dominate that part in a cell.", "known_error": "These weren't themselves checked against measurements. In 356 oxide cells both constants were a median 2% above those of a method in VASP, whose static constant erred by about 25% against measured oxides. That one was 1.6 to 1.8 times too high for five of nine films with much La or Zr, and only 0.4 to 0.6 of the four highest measured constants, those of Nb₂O₅, SrTa₂O₆, LaLuO₃ and a bismuth borate.", "electronic_dielectric_constant": 2.19, "static_dielectric_constant": 4.81, "mean_born_charges_e": {"B": 2.22, "Na": 1.1, "O": -1.55, "P": 3.22, "Si": 3.21}}, "run_times": ["r²SCAN+rVV10 relaxation, perturbation theory with a field and Allen–Feldman sums in our DFT code (101 atoms): 490 s on 16 vCPUs (AMD EPYC)."]}